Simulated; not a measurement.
{"formula": "La2CrVS6", "space_group": "P2_1/c", "property": "Bader charges", "method": {"name": "r²SCAN, with Bader's analysis of the density", "program": "our DFT code", "known_error": "In our tests on over 100 crystals, our DFT code's and VASP's mean charges of an element differed by 0.01 e in the median, and by about 0.3 e at most, in perchlorates, where our DFT code's match a calculation with all the electrons."}, "notes": ["A Bader charge is not an oxidation state: in a salt it's usually smaller, and in an alloy it also counts how the atoms share the space.", "Our own script averages the atoms' charges, and gives any maximum of the density on a bond between two like atoms of a non-metal or metalloid to those atoms.", "The remaining notes are on the crystal's structure and ground state.", "r²SCAN can choose the wrong magnetic order, or give one to a crystal that really has none."], "caution": "The crystal's structure or ground state is in some doubt; see the notes after the results.", "structure": {"cell": {"a": 6.391, "b": 6.988, "c": 11.242, "beta": 124.45}, "sites": [["La", "4e", 0.215, 0.0914, 0.7491], ["Cr", "2a", 0, 0, 0], ["V", "2d", 0.5, 0, 0.5], ["S", "4e", 0.1366, 0.1954, 0.4518], ["S", "4e", 0.2687, 0.6909, 0.4545], ["S", "4e", 0.3478, 0.0171, 0.2497]], "relaxed_in": "r²SCAN", "starting_structure": "a calculated one from the Alexandria database"}, "values": {"mean_charges_e": {"La": 1.95, "Cr": 1.41, "V": 1.55, "S": -1.14}, "mean_basin_volumes_Å3": {"La": 20.0, "Cr": 9.8, "V": 9.9, "S": 24.5}}, "ground_state": {"method": "r²SCAN", "program": "our DFT code", "energy_above_hull_meV_per_atom": 19, "magnetic_order": "ferromagnetic"}, "notes_on_the_results": {"notes": ["The remaining notes are on the crystal's structure and ground state.", "Without a U, the gap in r²SCAN of a compound with moments on an open d shell can be several times too narrow."]}, "run_times": {"this_property": ["Our DFT code, r²SCAN single point with Bader charges (20 atoms, 128 k-points, spin-polarised): 59 s on 16 vCPUs (AMD EPYC)."]}}